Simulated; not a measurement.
{"formula": "KUSbO6", "space_group": "Ima2", "property": "refractive index and optical absorption", "method": {"name": "r²SCAN by independent particles, moved to HSE06's gap, without excitons, local fields, phonons or spin–orbit coupling", "program": "dft", "known_error": "In our tests on 54 crystals with direct gaps over 1.2 eV, it missed the refractive index measured below the gap by 3% on average, while Abbe numbers were about a quarter too high, and absorption near the edge was often only half the measured."}, "notes": ["The onsets share the error of HSE06's gap. In our three tests on gaps that end in an empty f level, HSE06 without spin–orbit coupling lay 0 to 1.1 eV above the measured optical gap.", "Coordinates of k are in the reciprocal axes of the conventional cell.", "The remaining notes are on the crystal's structure and ground state.", "Where empty 5f levels set the gap, that in r²SCAN can be far narrower than a hybrid functional's, and we haven't tested it against measurement.", "With spin–orbit coupling a gap in r²SCAN is usually too narrow, so it needn't be nearer the real one than the gap without."], "caution": "Some of these results are doubtful; see the notes after them.", "values": {"refractive_index_at_long_wavelengths": 1.88, "electronic_permittivity": 3.55, "refractive_index_at_589_nm": 1.94, "refractive_index_at_589_nm_by_polarisation": {"along a": 1.93, "along b": 1.91, "along c": 1.98}, "birefringence_at_long_wavelengths": 0.051, "birefringence_at_589_nm": 0.067, "abbe_number": 21, "onset_of_direct_absorption_at_1_per_μm_eV": 4.01, "onset_above_band_gap_eV": 0.62, "onset_of_direct_absorption_at_10_per_μm_eV": 4.17, "direct_absorption_at_589_nm_per_μm": 0, "efficiency_of_an_ideal_solar_cell_0.5_μm_thick_by_direct_absorption_percent": 0.1}, "structure": {"cell": {"a": 7.385, "b": 10.704, "c": 7.938}, "sites": [["K", "4b", 0.25, 0.1929, 0], ["U", "4b", 0.25, 0.7482, 0.1077], ["Sb", "4a", 0, 0, 0.3553], ["O", "4b", 0.25, 0.0661, 0.3489], ["O", "4b", 0.25, 0.6855, 0.358], ["O", "8c", 0.051, 0.6262, 0.0317], ["O", "8c", 0.0541, 0.6245, 0.676]], "relaxed_in": "r²SCAN", "starting_structure": "a guess, made by putting other elements into another crystal's structure, and relaxing or resizing it with learned potentials"}, "ground_state": {"method": "r²SCAN", "program": "dft", "energy_above_hull_meV_per_atom": 12, "magnetic_order": "none"}, "notes_on_the_results": {"notes": ["Every transition is moved up by 1.34 eV, which makes the least direct gap 3.40 eV, as in HSE06. That is also its band gap.", "The transition across r²SCAN's least direct gap, at the zone-boundary point k = (0, 1, 0), is forbidden or nearly so: its Kane energy 2|p|²/m is under 0.01 eV. No transition at that point up to 3.0 eV higher has a mean Kane energy of 1 eV.", "Direct absorption that is under 1 per μm, but can still matter in a thick piece, begins at the least direct gap of 3.40 eV.", "Some polarisation reaches 1 per μm at 4.00 eV, and at 4.12 eV all of them do, a spread of 0.12 eV. By axis, it is first reached at 4.06 eV along a, 4.12 eV along b and 4.00 eV along c.", "Up to 10 eV, the mean ε₂, smoothed by 0.1 eV, has peaks of 2.6 at 4.9 eV, 2.7 at 5.6 eV, 3.2 at 7.4 eV and 3.4 at 7.9 eV.", "With an empty 5f shell, the real absorption can begin far under HSE06's gap. UO₃'s begins about 1 eV under it (Wei et al., Chem. Sci. 16, 6744, 2025), and uranyl salts absorb from 2.5 eV (Skrodzki et al., Sci. Rep. 8, 11629, 2018), though our HSE06 gives UO₂F₂ a gap of 5.0 eV. If p, d or f levels of uranium and Sb form a band edge, spin–orbit coupling mixes them, which can brighten a weak or forbidden transition, though not one that parity forbids, and can shrink the spread between polarisations. r²SCAN misplaces the f levels of uranium, so the transitions from or to them are unreliable.", "Spin–orbit coupling, which is left out, narrows the least direct gap by 0.18 eV, and may move the onsets by as much."]}, "run_times": {"this_property": ["HSE06 single point with band energies (18 atoms, 3×3×3 k-mesh, bands at 6 k-points): 2.2 min on 16 vCPUs (Intel Xeon).", "r²SCAN single point with independent-particle optics (18 atoms, 72 k-points, 36-point k-mesh for the optics, 161 bands, k·p interpolation between the k-points): 2.5 min on 4 vCPUs (Intel Xeon).", "r²SCAN single point with independent-particle optics (18 atoms, 72 k-points, 1 k-point for the optics, 52 empty bands): 83 s on 4 vCPUs (Intel Xeon).", "Together these used 50 vCPU-minutes."]}}